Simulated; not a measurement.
{"formula": "Ag2ZnSiTe4", "space_group": "I-4", "property": "point defect", "of": {"defect": "Al on Si's site"}, "method": {"name": "HSE06 supercell at one k-point, with the atoms held where r²SCAN+rVV10 left them after a search in PBEsol, and corrected for its size", "program": "VASP 6.6.1, with our DFT code for the band gap and the permittivities, and pydefect 0.10.1 for the correction", "known_error": "Only two deep acceptors' levels were checked, which were 0.06 and 0.13 eV deeper than measured."}, "notes": ["Charges from +3 to −1 were calculated, in a supercell of 48 atoms whose images lie 11.6 Å apart. There, at one mean-value k-point, away from Γ, VASP relaxed twelve defect structures with PBEsol, and then, with r²SCAN+rVV10, the best at each charge that the defect held. A relaxation stops, often at its first step in the second functional, once it is predicted to gain under 4 meV more in the first or 8 meV in the second, and that gain is counted. One that runs out of steps may have up to 50 meV left. The size correction (after Kumagai and Oba) uses a static permittivity of 11.1 to 11.2 by axis.", "Only the nearest neighbours are listed, so longer bonds may be left out.", "The remaining notes are on the crystal's structure and ground state.", "r²SCAN+rVV10 puts Cu's and Ag's filled d levels too high, so such a compound's gap is typically 0.6 to 1.1 eV too narrow, and can close.", "With spin–orbit coupling a gap in r²SCAN+rVV10 is usually too narrow, so it needn't be nearer the real one than the gap without."], "caution": "Some of these results are doubtful; see the notes after them.", "values": {"host_band_gap_eV": 1.56, "stable_charges": [0, -1], "transition_levels": [{"charges": "0/-1", "above_valence_band_eV": null, "below_conduction_band_eV": null}]}, "structure": {"cell": {"a": 6.303, "c": 11.82}, "sites": [["Ag", "2a", 0, 0, 0], ["Ag", "2c", 0, 0.5, 0.25], ["Zn", "2b", 0, 0, 0.5], ["Si", "2d", 0, 0.5, 0.75], ["Te", "8g", 0.2242, 0.2593, 0.627]], "relaxed_in": "r²SCAN+rVV10", "starting_structure": "a calculated one, made by putting other elements into a structure from the Materials Project or the Crystallography Open Database and relaxing it with the learned potential PET-OMat"}, "ground_state": {"method": "r²SCAN+rVV10", "program": "our DFT code", "energy_above_hull_meV_per_atom": 0, "magnetic_order": "none"}, "notes_on_the_results": {"notes": ["VASP then ran HSE06 on three of the defect's structures and on the perfect cell, with the atoms held. Those are the states that were stable in r²SCAN or might become so, and the hybrid hasn't tested any other charge. The valence-band top is the perfect cell's highest level, moved by r²SCAN's step from its k-point to the true top, and the gap of 1.6 eV is HSE06's by our DFT code. These values leave out spin–orbit coupling, which narrows the ground state's gap by 0.18 eV.", "A carrier is widely spread in the hybrid. In so small a cell its exchange with itself and the size correction then make its level too deep, so that isn't settled. In our tests such acceptors came out 0.15 to 0.35 eV deeper than measured.", "As the Fermi level rises through the gap, the defect's charge goes from 0 to −1. (0/−1) isn't settled, and came out 0.05 eV above the valence-band top and 1.51 eV below the conduction-band bottom. No positive state was found to be stable in the gap (though the crossing (+1/0) lies only 0.21 eV inside the valence band).", "Counting from the valence-band top, the study from r²SCAN+rVV10's energies, in the same gap, has (0/−1) shallow, about 0.044 eV from the valence-band top by a hydrogen-like model.", "At a charge of −1, it has 4 Te at 2.60 Å, where Si had 4 Te at 2.53 Å. At a charge of 0, with one unpaired electron, it has 4 Te at 2.61 Å, where Si had 4 Te at 2.53 Å.", "At a charge of 0 a carrier has a wide orbital, which in so small a cell gains up to 0.09 eV too much by exchange with itself, so it may be bound that much less."]}, "run_times": {"this_property": ["Our DFT code, r²SCAN single point, 2 runs (8 atoms): 7 s (36 k-points) and 16 s (200 k-points) on 4 vCPUs (Intel Xeon).", "Our DFT code, r²SCAN single point with band energies, 3 runs (8 atoms): from 10 s (75 k-points, bands at 4 k-points) to 23 s (36 k-points, bands at 62 k-points) on 4 vCPUs (Intel Xeon), summing to 44 s.", "Our DFT code, HSE06 single point with band energies (8 atoms, 75 k-points, bands at 4 k-points): 75 s on 16 vCPUs (Intel Xeon).", "Our DFT code, r²SCAN DFPT Γ-point phonons, permittivity and Born charges with their ground state (8 atoms, 5×5×5 k-mesh, 6×6×6 k-mesh for the field's response in a reduced basis): 12 min on 16 vCPUs (Intel Xeon).", "pydefect, finite-size charge corrections, 14 runs: 2 to 3 s each on 4 vCPUs (Intel Xeon), summing to 29 s.", "Its runs, timed or not, include those on the perfect crystal, and the semilocal search for the defect's structures."]}}